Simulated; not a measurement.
{"formula": "Sc2IrAu", "space_group": "P4/mmm", "property": "plasma frequency and Fermi velocity", "method": {"name": "r²SCAN", "program": "The DFT code and BoltzTraP2 26.3.1", "known_error": "In our tests on 28 metals, its plasma frequencies missed the measured ones by 13% in the median and were mostly too high, most of all in the magnets Fe and FeSn, at 1.7 and 2.6 times the measured."}, "notes": ["BoltzTraP2 interpolated the bands from 476 irreducible k-points. The sums over the Fermi surface are at 300 K, without spin–orbit coupling. The plasma frequency is Drude's, unscreened. All electrons are taken to have one mean free path λ, which isn't calculated. Correlations that make electrons heavier are left out."], "values": {"plasma_frequency_eV": 5.31, "rms_fermi_velocity_1e5_m_per_s": 6.57, "resistivity_times_mean_free_path_1e-16_ohm_m2": 12.0, "lowest_plasma_frequency_eV": 4.54, "highest_plasma_frequency_eV": 6.58, "resistivity_times_mean_free_path_along_best_axis_1e-16_ohm_m2": 7.9, "resistivity_times_mean_free_path_along_worst_axis_1e-16_ohm_m2": 16.3}, "structure": {"cell": {"a": 3.205, "c": 6.991}, "sites": [["Sc", "2g", 0, 0, 0.2353], ["Ir", "1c", 0.5, 0.5, 0], ["Au", "1d", 0.5, 0.5, 0.5]], "relaxed_in": "r²SCAN", "starting_structure": "a calculated one from the Alexandria database"}, "ground_state": {"method": "r²SCAN", "program": "dft", "energy_above_hull_meV_per_atom": 15, "magnetic_order": "none"}, "notes_on_the_results": {"notes": ["The plasma frequency is 4.54 eV in the ab plane and 6.58 along c, with a root mean square of 5.31. On their own k-mesh, these sums have 0.45 states per eV and atom at the Fermi level.", "The resistivity times λ is 16.3 × 10⁻¹⁶ Ω m² in the ab plane and 7.90 along c, with a harmonic mean of 12.0.", "The remaining notes are on the crystal's structure and ground state.", "The crystal's relaxation began in space group Pmmm with 4 atoms in the primitive cell, and ended within 0.03 Å of the higher symmetry of space group P4/mmm."]}, "run_times": {"this_property": ["r²SCAN single point with band energies, 3 runs (4 atoms, 600 k-points): from 10 s (bands at 180 k-points) to 15 s (bands at 320 k-points) on 4 vCPUs (AMD EPYC), summing to 38 s.", "BoltzTraP2, band interpolation and Boltzmann transport, 2 runs (4 atoms, 4 bands): 9 s (476 irreducible k-points) and 10 s (180 irreducible k-points) on 4 vCPUs (AMD EPYC).", "Together these used 3.8 vCPU-minutes."]}}